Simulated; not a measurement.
{"series": "RuCl* → Ru* + Cl* on RuAl(100)", "what_changes": "the layer that covers the face", "about": "These values are gathered from the members' own records, and the series may have further members that aren't given here. A pair of members is compared in the methods that have both. The methods disagree on it if two put it in opposite orders, each by more than any stated margin, and it's otherwise too close to tell if one is within that margin. Signs are counted likewise. A percentage is null where the mean size is within the margin. Agreement between methods doesn't show that they're right.", "quantities": [{"quantity": "the top above the reactants, in eV", "methods_and_checks": ["Plane-wave PAW DFT. rev-vdW-DF2 made the structures and vibrations, from starts that learned potentials proposed, and r²SCAN+rVV10, optB88-vdW and RPBE are single points on those structures. optB88-vdW is close kin to rev-vdW-DF2, so their agreement shows little. RPBE has no dispersion, so it binds large fragments too weakly, to the slab and to each other. A star marks what is adsorbed. Energies are electronic, with no zero-point energy unless they say so. PET-MAD ran with D3 dispersion. A covered cell keeps its whole layer, and no barrier to getting through that is counted. Against 15 barriers of small molecules on Ru, Rh, Ir and NiAl, derived from measurements (three are those of functionals that match molecular beams, one of them RPBE), the mean absolute error was 0.41 eV (46% of the mean size) in rev-vdW-DF2, 0.50 (55%) in r²SCAN+rVV10, 0.35 (39%) in optB88-vdW and 0.16 (18%) in RPBE. On average rev-vdW-DF2 put the 7 from the gas 0.56 eV (77%) too low, the 5 splittings on the surface 0.29 eV (31%) too low and the 3 recombinations 0.28 eV (22%) too high. In rev-vdW-DF2, 29 differences between them of over 0.2 eV (0.87 on average) were 58% off, and 86% had the right sign. So rev-vdW-DF2 missed our pass mark (0.2 eV and 25%, with differences under 50% off and 85% right in sign). RPBE met it. Trends between faces are barely tested. No measured case had a halogen, a precursor or a large ligand, or was on Mo or a silicide. That check is of clean faces. Among spectators only two values were checked, water's binding among O on Ru and CO's barrier to burning among O on Rh (with 0.44 of a layer, against the measured 0.5), and the mean absolute error was 0.18 eV (20% of the mean size) in rev-vdW-DF2, 0.33 (37%) in r²SCAN+rVV10, 0.18 (21%) in optB88-vdW and 0.27 (30%) in RPBE. These are too few for a pass."], "members": [{"member": "none", "rev-vdW-DF2": 0.56, "r²SCAN+rVV10": 0.62, "optB88-vdW": 0.53, "RPBE": 0.64}, {"member": "CH3*, 6 in the cell, or 5.6 a nm²", "rev-vdW-DF2": 0.07, "r²SCAN+rVV10": 0.08, "optB88-vdW": 0.06, "RPBE": 0.05}], "agreement": {"margin": 0.05, "all methods but RPBE": {"on_each_member's_sign": {"agree": 2, "disagree": 0}, "on_each_pair's_order": {"agree": 1, "disagree": 0}}, "all methods": {"on_each_member's_sign": {"agree": 1, "disagree": 0, "too_close_to_tell": 1}, "on_each_pair's_order": {"agree": 1, "disagree": 0}}, "r²SCAN+rVV10 against rev-vdW-DF2": {"on_each_member's_sign": {"agree": 2, "disagree": 0}, "on_each_pair's_order": {"agree": 1, "disagree": 0}, "mean_difference": 0.035, "mean_absolute_difference_as_percent_of_the_mean_size": 11.1, "mean_absolute_difference_in_changes_between_members_as_percent_of_their_mean_size": 10.2}, "optB88-vdW against rev-vdW-DF2": {"on_each_member's_sign": {"agree": 2, "disagree": 0}, "on_each_pair's_order": {"agree": 1, "disagree": 0}, "mean_difference": -0.02, "mean_absolute_difference_as_percent_of_the_mean_size": 6.3, "mean_absolute_difference_in_changes_between_members_as_percent_of_their_mean_size": 4.1}, "RPBE against rev-vdW-DF2": {"on_each_member's_sign": {"agree": 1, "disagree": 0, "too_close_to_tell": 1}, "on_each_pair's_order": {"agree": 1, "disagree": 0}, "mean_difference": 0.03, "mean_absolute_difference_as_percent_of_the_mean_size": 15.9, "mean_absolute_difference_in_changes_between_members_as_percent_of_their_mean_size": 20.4}}}]}